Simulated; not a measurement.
{"step": "Si2H6* + Br* → SiH3SiH2* + HBr*", "covered_by": "Br*, 8 in the cell, or 6.5 a nm²", "face": "tetragonal MoSi₂(112)", "about": "Part of a network of reactions for the thermal atomic layer deposition of MoSi2 on itself. The slab was cut from the crystal at rev-vdW-DF2's lattice (a = 3.215, c = 7.867 Å), and is 8.3 Å thick, with its lowest 57% of atoms held and Si outermost. In rev-vdW-DF2 it had the lowest surface energy of 19 endings of 9 low-index faces that aren't polar, each in its smallest cell, at chemical potentials midway between those of the film's equilibria with its two neighbouring solids. In rev-vdW-DF2's tests of this slab with Cl, CO and an adatom, a finer k-mesh than the energies' moved an energy of adsorption by up to 0.02 eV (1.8%), a wider cell (where the site was the same) by 0.03 eV (2.3%), and more held layers by 0.09 eV (7.4%), where the percentages are of those energies' mean size. Its outer atoms shift off their symmetric places, in patterns that lie within 0.02 eV a cell of one another. The film is taken to be this form of the crystal, though it may grow in another, or be amorphous.", "method": "Plane-wave PAW DFT in our DFT code. rev-vdW-DF2 made the structures and vibrations, from starts that learned potentials proposed, and r²SCAN+rVV10, optB88-vdW and RPBE are single points on those structures. optB88-vdW is close kin to rev-vdW-DF2, so their agreement shows little. RPBE has no dispersion, so it binds large fragments too weakly, to the slab and to each other. A star marks what is adsorbed. Energies are electronic, with no zero-point energy unless they say so. PET-MAD ran with D3 dispersion. The slab is Mo24Si60, with its lowest 48 atoms held, in a cell of 1.24 nm² by 27.5 Å, with a dipole correction. Its k-mesh is 2×2 shifted for structures and 3×3 for energies, which are extrapolated from a Gaussian smearing of 0.2 eV. Each energy had a search for lower electronic states. rev-vdW-DF2's also tested for a magnet, and the other methods have spin only where it found one. In a bond or a structure the slab's atoms are marked (s) and the layer's (l), and z is from the slab's highest atom under the layer alone. Atoms count as bonded within 1.22 times the sum of their covalent radii plus 0.1 Å, and hollows of different stacking aren't told apart. Wavenumbers are with the slab held still, so by the reduced mass the stretch of a bond to one of its atoms is too low, by up to about half where that atom is much the lighter. The layer is held still too, so the stretch of a heavy atom's bond to one of its light atoms can be several times too low. The layer's copies are spectators, and whatever the equation names is added to them. Every structure has that same count, which stay whole on the slab but are arranged anew, and its energy is taken against the layer alone, as its own search arranged it, which needn't be the lowest way. What is added can squeeze the spectators into the rest of a small cell, which can cost more than on a wide face at this coverage. Only a metal atom that is added, bare or in a complex, may bond to spectators, and not if one of its ligands is their like. Any other bond to one counts as another species, and so as another step. Whether such a layer would form, or last at a process's temperature, isn't tested here. Each reactant and product is at its lowest found, in a cell of its own with the whole layer. But Si2H6* was sought by landing the free molecule, so a lower form may lie behind a barrier. A path may pass through such a form, and the values still count from the given one.", "the_layer_alone_in_rev-vdW-DF2": {"copies_by_their_bonds": {"Br to 1 Si": 6, "Br to 1 Mo and 1 Si": 2}, "it_rebuilds_the_face": "It moves atoms of the slab by up to about 0.9 Å."}, "search": "The learned potential PET-MAD began 18 scans and 40 guesses with the bonds half made, tried tops in 112 further arrangements of the spectators, and refined the lowest. A further search put DFT's top on the clean face among the spectators. DFT tried only the lowest few paths, and a lower one may exist. Moves between sites, of the spectators too, are taken to be faster than the step.", "known_errors": ["Against 15 barriers of small molecules on Ru, Rh, Ir and NiAl, derived from measurements (three are those of functionals that match molecular beams, one of them RPBE), the mean absolute error was 0.41 eV (46% of the mean size) in rev-vdW-DF2, 0.50 (55%) in r²SCAN+rVV10, 0.35 (39%) in optB88-vdW and 0.16 (18%) in RPBE. On average rev-vdW-DF2 put the 7 from the gas 0.56 eV (77%) too low, the 5 splittings on the surface 0.29 eV (31%) too low and the 3 recombinations 0.28 eV (22%) too high. In rev-vdW-DF2, 29 differences between them of over 0.2 eV (0.87 on average) were 58% off, and 86% had the right sign. So rev-vdW-DF2 missed our pass mark (0.2 eV and 25%, with differences under 50% off and 85% right in sign). RPBE met it. Trends between faces are barely tested. No measured case had a halogen, a precursor or a large ligand, or was on Mo or a silicide.", "That check is of clean faces. Among spectators only two values were checked, water's binding among O on Ru and CO's barrier to burning among O on Rh (with 0.44 of a layer, against the measured 0.5), and the mean absolute error was 0.18 eV (20% of the mean size) in rev-vdW-DF2, 0.33 (37%) in r²SCAN+rVV10, 0.18 (21%) in optB88-vdW and 0.27 (30%) in RPBE. These are too few for a pass.", "A lower arrangement may exist. A fragment that is no step's reactant has seldom had such a start.", "Of 161 random states and tops on covered faces, a search twice as long from another seed found one lower by over 0.1 eV for 29 (18%), by 1.12 eV at most, and only a higher one for 25. It found one for 1 of the 2 that had none.", "In 14 random cases with no spin in the narrower cells, VASP's r²SCAN+rVV10 gave the saddles' heights over their two ends within 0.008 eV of this program's on average (1.0% of their mean size), and 0.04 eV at worst."], "outcome": "The top is a saddle that was converged on DFT's forces, with a negative curvature along its mode. DFT relaxations from its two sides gave the structures before and after it. Those could stop at 0.05 eV/Å, so either may be a shelf and no true minimum.", "top_above_the_reactants_eV": {"covered": {"rev-vdW-DF2": 2.09, "r²SCAN+rVV10": 2.11, "optB88-vdW": 2.34, "RPBE": 2.78, "range": "0.69 eV, 30% of their mean size (0.25 eV without RPBE)"}, "clean": {"rev-vdW-DF2": 1.24, "r²SCAN+rVV10": 1.31, "optB88-vdW": 1.34, "RPBE": 1.45}}, "top_above_the_products_eV": {"covered": {"rev-vdW-DF2": 1.17, "r²SCAN+rVV10": 1.14, "optB88-vdW": 1.32, "RPBE": 1.8, "range": "0.66 eV, 49% of their mean size (0.18 eV without RPBE)"}, "clean": {"rev-vdW-DF2": 0.61, "r²SCAN+rVV10": 0.66, "optB88-vdW": 0.65, "RPBE": 0.81}}, "reaction_energy_eV": {"covered": {"rev-vdW-DF2": 0.91, "r²SCAN+rVV10": 0.97, "optB88-vdW": 1.03, "RPBE": 0.98, "range": "0.12 eV, 12% of their mean size (0.12 eV without RPBE)", "signs": "agree"}, "clean": {"rev-vdW-DF2": 0.63, "r²SCAN+rVV10": 0.65, "optB88-vdW": 0.69, "RPBE": 0.63}}, "rise_of_the_top_from_the_clean_face_eV": {"rev-vdW-DF2": 1.43, "r²SCAN+rVV10": 1.37, "optB88-vdW": 1.49, "RPBE": 2.48, "range": "1.11 eV, 66% of their mean size (0.12 eV without RPBE)", "signs": "agree"}, "rates": {"about": "By transition-state theory, at kT/h over the highest in free energy of the top and the two sides, with no tunnelling, diffusion or count of equivalent paths. Where two fragments meet, a constant is per site, and is to be multiplied by both coverages. The adsorbate's atoms vibrate harmonically on a rigid slab, with imaginary modes and those under 50 cm⁻¹ raised to that, which understates the entropy of what is loosely bound. They leave out the layer's own vibrations and the entropy of its arrangements.", "°C": [200, 300, 400], "forward": {"rev-vdW-DF2_zero_point_change_to_the_top_eV": -0.1, "rev-vdW-DF2_prefactor_over_the_top_at_300_°C_per_s": "7.9e+11", "log10_rate_constant_per_s": {"rev-vdW-DF2": [-9.3, -5.6, -2.9], "r²SCAN+rVV10": [-9.5, -5.8, -3.1], "optB88-vdW": [-12.0, -7.8, -4.9], "RPBE": [-16.7, -11.7, -8.1], "range": [7.4, 6.1, 5.2], "range_without_RPBE": [2.7, 2.2, 2.0]}}, "backward": {"rev-vdW-DF2_zero_point_change_to_the_top_eV": -0.06, "rev-vdW-DF2_prefactor_over_the_top_at_300_°C_per_s": "4.5e+11", "log10_rate_constant_per_s": {"rev-vdW-DF2": [-0.2, 1.9, 3.4], "r²SCAN+rVV10": [0.2, 2.2, 3.6], "optB88-vdW": [-1.7, 0.6, 2.3], "RPBE": [-6.8, -3.6, -1.3], "range": [7.0, 5.8, 4.9], "range_without_RPBE": [1.9, 1.6, 1.3]}}}, "in_rev-vdW-DF2": {"apart": {"Si2H6*": "it lies clear of the slab", "Br*": "Br to 1 Mo and 1 Si", "HBr*": "it lies clear of the slab", "SiH3SiH2*": "Si to 1 Si"}, "along_the_path": {"before": {"eV_against_the_top_on_the_structures_mesh": -0.96, "parting_Si5–H8_Å": 1.58, "forming_H8–Br9_Å": 3.13, "bonded": "H to 1 Si; Br to 1 Si"}, "top": {"eV_against_the_top_on_the_structures_mesh": 0.0, "parting_Si5–H8_Å": 1.88, "forming_H8–Br9_Å": 1.71, "bonded": "Si to 1 Si; Br to 1 Si"}, "after": {"eV_against_the_top_on_the_structures_mesh": -0.65, "parting_Si5–H8_Å": 4.68, "forming_H8–Br9_Å": 1.44, "bonded": "Si to 1 Si"}}, "at_the_top": {"bonds_to_the_slab_Å": {"Si5–Si(s)": [2.56], "Br9–Si(s)": [2.57]}, "own_bonds_Å": {"Si1–H2": 1.49, "Si1–H3": 1.49, "Si1–H4": 1.49, "Si1–Si5": 2.36, "Si5–H6": 1.5, "Si5–H7": 1.49, "Si5–H8": 1.88, "H8–Br9": 1.71}, "bader_charge_e": -0.12, "bader_charges_e": {"Si1": 2.04, "H2": -0.64, "H3": -0.64, "H4": -0.65, "Si5": 1.3, "H6": -0.62, "H7": -0.61, "H8": 0.0, "Br9": -0.3}, "work_function_eV": {"the_layer_alone": 5.46, "with_it": 4.93}, "wavenumbers_cm-1": "531i 55 71 72 97 115 130 143 214 235 406 444 475 509 568 619 685 840 872 906 916 940 2126 2147 2158 2172 2195", "to_the_nearest_spectators_Å": ["H7–Br(l) 2.62", "Br9–Br(l) 3.42", "Si5–Br(l) 3.43"], "structure_Å": "Si1 0.00 0.00 4.33; H2 -1.14 -0.49 5.16; H3 -0.21 1.44 4.00; H4 1.27 -0.14 5.11; Si5 0.14 -1.34 2.40; H6 1.18 -2.40 2.56; H7 -1.13 -2.04 2.08; H8 1.56 -0.36 1.65; Br9 3.14 -0.02 2.21; Si(s) 0.26 -0.54 -0.03; Si(s) 3.73 0.13 -0.29; Br(l) -3.28 -3.53 2.25; Br(l) 6.49 -0.71 2.22; Br(l) -2.90 0.25 2.25"}}, "notes_on_the_results": {"doubts": ["Si2H6*, with the layer, moves an atom of the slab by about 0.92 Å, so it doesn't simply lie on the face as that was cut.", "Br*, with the layer, moves an atom of the slab by about 1.49 Å, so it doesn't simply lie on the face as that was cut.", "HBr*, with the layer, moves an atom of the slab by about 0.9 Å, so it doesn't simply lie on the face as that was cut.", "SiH3SiH2*, with the layer, moves an atom of the slab by about 1.07 Å, so it doesn't simply lie on the face as that was cut.", "The top, with the layer, moves an atom of the slab by about 0.79 Å, so it doesn't simply lie on the face as that was cut."]}, "run_times": ["a search for a fragment's layers with the learned potential PET-MAD (102 atoms): 2,178 s on 16 vCPUs (AMD EPYC).", "anneals by molecular dynamics, and relaxations with a learned potential, and not DFT (92 atoms): 84 s on one shared H100.", "relaxations with a learned potential, and not DFT (92 atoms): 2 s on one shared H100.", "rev-vdW-DF2 relaxation of a slab in our DFT code, 5 runs (92 atoms): 58 to 126 s each on 16 vCPUs (AMD EPYC).", "rev-vdW-DF2 single point on a slab in our DFT code, with a search for lower electronic states, 4 runs (92 to 101 atoms): 41 to 265 s each on 16 vCPUs (AMD EPYC, Intel Xeon).", "a search for a fragment's poses with the learned potential PET-MAD (92 atoms): 175 s on 16 vCPUs (AMD EPYC).", "a search for a step's saddles with the learned potential PET-MAD, 3 runs (93 to 101 atoms): 899 to 3,828 s each on 16 vCPUs (AMD EPYC, Intel Xeon).", "a search for a fragment's poses among spectators with the learned potential PET-MAD (100 atoms): 859 s on 16 vCPUs (AMD EPYC).", "rev-vdW-DF2 search for a saddle and its ends in our DFT code, with the learned potential PET-MAD choosing the steps, 2 runs (101 atoms): 952 to 1,067 s each on 16 vCPUs (AMD EPYC, Intel Xeon).", "r²SCAN+rVV10 single point on a slab in our DFT code, with a search for lower electronic states, 2 runs (92 to 101 atoms): 112 to 133 s each on 16 vCPUs (AMD EPYC).", "optB88-vdW single point on a slab in our DFT code, with a search for lower electronic states, 2 runs (92 to 101 atoms): 49 to 144 s each on 16 vCPUs (AMD EPYC, Intel Xeon).", "RPBE single point on a slab in our DFT code, with a search for lower electronic states, 2 runs (92 to 101 atoms): 52 to 80 s each on 16 vCPUs (Intel Xeon).", "rev-vdW-DF2 force constants of an adsorbate by finite differences in our DFT code, 2 runs (101 atoms): 294 to 373 s each on 16 vCPUs (AMD EPYC)."]}